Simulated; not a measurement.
{"formula": "Ba2Sr2Bi2S", "space_group": "I4/mmm", "property": "electric field gradients and quadrupole couplings", "method": {"name": "r²SCAN+rVV10", "program": "dft", "known_error": "In our tests on 74 crystals, 83 quadrupole couplings of various elements lay typically 10% from the measured ones, and within 25% four times in five, though small ones can be far off."}, "notes": ["The gradients are for atoms at rest. Vzz is the tensor's principal value of largest size. A coupling is the size of eQVzz/h, for the isotope's tabulated quadrupole moment Q (Stone, IAEA, INDC(NDS)-0833, 2021, and for Bi arXiv:2503.19488). The gradients are calculated with harder PAW data than usual, which can change the gradients at elements other than Bi by about a tenth.", "Spin–orbit coupling is left out, which can move the gradients at and beside Bi. In our tests it moved some heavy elements' by next to nothing, and Bi's in Bi₂Se₃ by over half.", "The remaining notes are on the crystal's structure and ground state.", "The ground state's two gaps alone don't show whether spin–orbit coupling has inverted the bands.", "Without spin–orbit coupling, the gap in r²SCAN+rVV10 of a compound of Pb, Bi or Po can be far wider than the real one, as it is in PbTe and Bi₂Te₃.", "With spin–orbit coupling a gap in r²SCAN+rVV10 is usually too narrow, unless the bands are inverted, so it needn't be nearer the real one than the gap without."], "values": {"sites": {"Ba": {"Vzz_1e21_V_per_m2": -9.26, "asymmetry": 0.0, "isotope": "137Ba", "quadrupole_coupling_size_MHz": 52.9, "highest_NQR_line_MHz": 26.4}, "Sr": {"Vzz_1e21_V_per_m2": -11.4, "asymmetry": 0.14, "isotope": "87Sr", "quadrupole_coupling_size_MHz": 84.2, "highest_NQR_line_MHz": 14.0}, "Bi": {"Vzz_1e21_V_per_m2": -19.8, "asymmetry": 0.0, "Vzz_axis": "along c (towards a neighbouring Ba)", "isotope": "209Bi", "quadrupole_coupling_size_MHz": 202, "highest_NQR_line_MHz": 33.6}, "S": {"Vzz_1e21_V_per_m2": 3.26, "asymmetry": 0.0, "isotope": "33S", "quadrupole_coupling_size_MHz": 5.47, "highest_NQR_line_MHz": 2.74}}}, "structure": {"cell": {"a": 5.515, "c": 18.292}, "sites": [["Ba", "4e", 0, 0, 0.1749], ["Sr", "4c", 0, 0.5, 0], ["Bi", "4e", 0, 0, 0.3694], ["S", "2a", 0, 0, 0]], "relaxed_in": "r²SCAN+rVV10", "starting_structure": "a calculated one from the Alexandria database"}, "ground_state": {"method": "r²SCAN+rVV10", "program": "dft", "energy_above_hull_meV_per_atom": 17, "magnetic_order": "none"}, "notes_on_the_results": {"notes": ["By Löwdin's projections, Bi's p orbital along the axis of Vzz holds 1.38 electrons, and the two across it 1.33 each on average. These counts move charge from anions to cations, so they compare only between sites with like neighbours, and to about 0.03 electron. In our tests an imbalance of under 0.2 electron followed the gradient poorly."]}, "run_times": {"this_property": ["r²SCAN+rVV10 single point with electric field gradients (7 atoms, 147 k-points, 800 eV cutoff): 35 s on 4 vCPUs (AMD EPYC).", "r²SCAN+rVV10 single point (7 atoms, 147 k-points): 13 s on 4 vCPUs (AMD EPYC).", "Together these used 3.2 vCPU-minutes."]}}